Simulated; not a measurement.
{"formula": "Rb3LaCe2Te6", "space_group": "C2/m", "property": "magnetic ground state among collinear orders", "method": {"name": "r²SCAN+rVV10", "program": "dft", "known_error": "On compounds of Ce, Yb and the actinides in our tests, it told rightly whether a magnet has a net moment or is an antiferromagnet in 29 of 41, and gave moments to 30 of 43 that have no magnetic order. Its competing phases and elements may have used any of our builds. Put on one zero, their energies agreed within 0.13 meV per atom in nine of ten, but about one magnetic run in fifty ended in another state."}, "notes": ["The moments are spins alone, and a site's is that within a sphere whose radius is about 0.4 of its atom's shortest bond.", "The values with spin–orbit coupling rest on a further run, with no atom moved and the spins started along c. All the others leave it out. A small change in Ce's spin doesn't show that the coupling matters little.", "r²SCAN leaves the 4f electron of trivalent Ce at the Fermi level, which can make an insulator a metal. A partly filled 4f shell has several states in r²SCAN, and a calculation can end in one that is up to 0.1 eV per atom above the lowest.", "The moment on Ce is the spin alone, without the orbital moment, which opposes the spin and is usually larger."], "caution": "Some of these results are doubtful; see the notes after them.", "structure": {"cell": {"a": 8.115, "b": 14.056, "c": 8.835, "beta": 107.83}, "sites": [["Rb", "2a", 0, 0, 0], ["Rb", "4g", 0, 0.3339, 0], ["La", "2d", 0, 0.5, 0.5], ["Ce", "4h", 0, 0.1667, 0.5], ["Te", "4i", 0.2339, 0, 0.7086], ["Te", "8j", 0.2374, 0.3322, 0.7088]], "relaxed_in": "r²SCAN+rVV10", "starting_structure": "a calculated one from the Alexandria database"}, "values": {"magnetic_order": "antiferromagnetic", "kind_of_order_is_decided_in_this_method": true, "net_moment_μB_per_formula_unit": 0.0, "site_moments_μB": {"Ce": [1.05, -1.05]}, "with_spin_orbit": {"sizes_of_spin_moments_μB": {"Ce": 1.04}}, "without_it_on_the_same_k_points": {"sizes_of_spin_moments_μB": {"Ce": 1.05}}, "list_of_orders": [{"order": "the ground state's order (spins opposed in all of the Ce–Ce pairs at 4.69 Å and none at 8.84 Å)", "energy_meV_per_magnetic_atom": -0.9}, {"order": "spins opposed in all of the Ce–Ce pairs at 4.69 Å and all at 8.84 Å", "energy_meV_per_magnetic_atom": -0.9}, {"order": "spins opposed in 2/3 of the Ce–Ce pairs at 4.69 Å and all at 8.84 Å", "energy_meV_per_magnetic_atom": -0.5}, {"order": "spins opposed in 2/3 of the Ce–Ce pairs at 4.69 Å and none at 8.84 Å", "energy_meV_per_magnetic_atom": -0.5}, {"order": "parallel spins", "energy_meV_per_magnetic_atom": 0}]}, "ground_state": {"method": "r²SCAN+rVV10", "program": "dft", "energy_above_hull_meV_per_atom": 0}, "notes_on_the_results": {"notes": ["By their coarse meshes of k-points, the list's energies can be several meV off.", "The lowest orders that were compared lie within 1 meV per magnetic atom of each other, so in this method the crystal would order only below about 10 K, if at all, unless other pairs of spins couple more strongly.", "Spins are opposed in all of the Ce–Ce pairs at 4.69 Å. The spins form alternating (010) layers, 2.3 to 4.7 Å apart.", "This is the lowest state found from 13 collinear starts. The list's distances and energies, per Ce, are from rougher runs with fewer k-points, on the structure relaxed from parallel spins. With the full k-points, and relaxed only where that promised a gain, this state lies 0.9 meV per Ce below parallel spins. Relaxing this order promised next to no gain, so its structure is the one to which the parallel start relaxed. The list leaves out further states, from −0.3 up.", "Beside the open 4f shell of trivalent Ce, the gap in r²SCAN+rVV10 usually opens at the 4f levels, and one of this size was typically a third of HSE06's in our tests."]}}